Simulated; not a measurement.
{"formula": "In7GeIrO8", "space_group": "F-43m", "property": "point defect", "of": {"defect": "N on O's site", "site": ["O", "16e", 0.8796, 0.8796, 0.8796]}, "method": {"name": "HSE06 supercell at one k-point, with the atoms held where r²SCAN left them after a search in PBEsol, and corrected for its size", "program": "VASP 6.6.1, with our DFT code for the band gap and the permittivities, and pydefect 0.10.1 for the correction", "known_error": "Only two deep acceptors' levels were checked, which were 0.06 and 0.13 eV deeper than measured."}, "notes": ["Each charge's spin was chosen at a k-point that splits degenerate levels, and in PBEsol unless another came close there, so a higher one may be the true one. Only the nearest neighbours are listed, so longer bonds may be left out.", "The remaining notes are on the crystal's structure and ground state.", "The gap of an oxide of Zn, Cd, In or tetravalent Sn in r²SCAN is often half the real one."], "caution": "Some of these results are doubtful; see the notes after them.", "values": {"host_band_gap_eV": 1.38, "stable_charges": null, "transition_levels": null}, "structure": {"cell": {"a": 10.162}, "sites": [["In", "4a", 0, 0, 0], ["In", "24g", 0.5007, 0.25, 0.25], ["Ge", "4b", 0.5, 0.5, 0.5], ["Ir", "4c", 0.25, 0.25, 0.25], ["O", "16e", 0.6011, 0.6011, 0.6011], ["O", "16e", 0.8796, 0.8796, 0.8796]], "relaxed_in": "r²SCAN", "starting_structure": "a calculated one from the Materials Project"}, "ground_state": {"method": "r²SCAN", "program": "our DFT code", "energy_above_hull_meV_per_atom": 0, "magnetic_order": "none"}, "notes_on_the_results": {"notes": ["Charges from +3 to −1 were calculated, in a supercell of 68 atoms whose images lie 10.2 Å apart. There, at one mean-value k-point, away from Γ, VASP relaxed 16 defect structures with PBEsol, and then, with r²SCAN, the best at each charge that the defect held. A relaxation stops, often at its first step in the second functional, once it is predicted to gain under 4 meV more in the first or 8 meV in the second, and that gain is counted. One that runs out of steps may have up to 50 meV left. The size correction (after Kumagai and Oba) uses a static permittivity of 16.5. Of two sites it is on the one that is lowest at a charge of −1, by 0.07 eV in PBEsol. Its other charges were started only there, and on another site its levels may differ.", "VASP then ran HSE06 on three of the defect's structures and on the perfect cell, with the atoms held. Those are the states that were stable in r²SCAN or might become so, and the hybrid hasn't tested any other charge. The valence-band top is the perfect cell's highest level, moved by r²SCAN's step from its k-point to the true top, and the gap of 1.4 eV is HSE06's by our DFT code. These values leave out spin–orbit coupling, which narrows the ground state's gap by 0.10 eV.", "A carrier is widely spread in the hybrid. In so small a cell its exchange with itself and the size correction then make its level too deep, so that isn't settled.", "A charge of +1 or +2 isn't counted, since its last carriers are probably the band's own, which only so small a cell holds near the defect.", "As the Fermi level rises through the gap, the defect's charge seems to go from +2 to +1, then −1. (+2/+1) isn't settled, and came out 0.14 eV above the valence-band top and 1.25 eV below the conduction-band bottom. (+1/−1) isn't settled: at a charge of 0, the search for a trapped hole found only one that has at most a quarter of its orbital on any one atom, and whose depth this method can't give. Such a carrier can still be a small polaron that one atom shares with its neighbours. By r²SCAN or r²SCAN+rVV10, with the self-interaction taken out, most that we examined had over two thirds of their orbital on seven atoms. The charge of +1 may not be stable at all, since the state at a charge of 0 may lie lower.", "Counting from the valence-band top, the study from r²SCAN's energies, in the same gap, has (+1/−1) unsettled at 0.43 eV. Not all of that study's levels are settled.", "At a charge of −1, it has 4 In at 2.09 to 2.15 Å, where O had 4 In at 2.12 to 2.22 Å. At a charge of +1, with two unpaired electrons, it has 4 In at 2.11 to 2.18 Å, where O had 4 In at 2.12 to 2.22 Å. At a charge of +2, with one unpaired electron and 42% of the atoms' spin on three In and two O, it has 4 In at 2.11 to 2.19 Å, where O had 4 In at 2.12 to 2.22 Å.", "At a charge of +2 and +1 a carrier has a wide orbital, which in so small a cell gains up to 0.12 eV too much by exchange with itself, so it may be bound that much less.", "This method has missed carriers that trap themselves on low-spin Co in its oxides, so it may miss one on Ir here, and a level near a band edge may in truth be deeper. That near the valence-band top, and at so high a charge, (+2/+1) may not lie in the gap at all, given the error of the correction for the cell's size.", "These further numbers aren't settled. By HSE06's own states, at +2, +1 and −1, (+1/−1) lies 0.45 eV above the valence-band top. The energy of a hole in a wide orbital depends on the cell. At its one k-point, the perfect crystal's highest filled level lies 0.03 eV below the valence-band top, and the hole gains up to 0.12 eV by exchange with itself."]}, "run_times": {"this_property": ["Our DFT code, HSE06 single point (17 atoms, 4×4×4 k-mesh): 34 s on 16 vCPUs (AMD EPYC).", "Our DFT code, r²SCAN single point with band energies (17 atoms, 4×4×4 k-mesh, bands at 4 k-points): 11 s on 4 vCPUs (AMD EPYC).", "Our DFT code, r²SCAN DFPT Γ-point phonons, permittivity and Born charges with their ground state (17 atoms, 5×5×5 k-mesh, further k-points of its own for the field's response): 2.2 min on 16 vCPUs (AMD EPYC).", "pydefect, finite-size charge corrections, 33 runs: 2 to 4 s each on 4 vCPUs (AMD EPYC), summing to 83 s.", "Its runs, timed or not, include those on the perfect crystal, and the semilocal search for the defect's structures."]}}